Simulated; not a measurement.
{"formula": "Pt3InGa2", "space_group": "P2_1/m", "property": "relaxed structure and formation energy", "method": {"name": "r²SCAN", "program": "our DFT code", "known_error": "On alloys and other crystals with few anions or none in our tests, it missed measured formation enthalpies by 0.05 eV per atom and volumes by 1.5% on average. Its competing phases and elements may have used any of our builds. Put on one zero, their energies agreed within 0.13 meV per atom in nine of ten, but about one magnetic run in fifty ended in another state."}, "notes": ["A learned potential took the relaxation's first steps, and DFT finished it. No distortion of lower symmetry was looked for, except any that an order of spins or orbitals brings, so the crystal may be unstable against one.", "The values with spin–orbit coupling rest on a further run, with no atom moved. All the others leave it out. In our tests on six compounds, our DFT code and VASP differed by 0.01 eV per atom on average in the coupling's effect on the formation energy.", "The hull is built from a list of measured and predicted phases of these elements, in the same method. Most of those were relaxed by a learned potential and then loosely by DFT, which in a few left the potential's cell as it was.", "In our tests the cohesive energies of 22 transition metals missed by 0.4 eV per atom on average, and a compound carries its elements' errors in proportion.", "The states at the Fermi level are averaged over about 0.1 eV.", "A label such as Pt1 counts that element's sites, in the structure's order.", "The formation energy is relative to fcc Pt, tetragonal In and α-Ga.", "Our list of phases has no other structure of this formula, so none was compared."], "structure": {"cell": {"a": 6.819, "b": 4.009, "c": 7.956, "beta": 106.29}, "sites": [["Pt", "2e", 0.1109, 0.25, 0.1324], ["Pt", "2e", 0.2151, 0.25, 0.4961], ["Pt", "2e", 0.3456, 0.25, 0.8617], ["In", "2e", 0.5271, 0.25, 0.3332], ["Ga", "2e", 0.7287, 0.25, 0.9734], ["Ga", "2e", 0.965, 0.25, 0.6827]], "relaxed_in": "r²SCAN", "before_relaxation": {"source": "a calculated one from the Alexandria database", "space_group": "P2_1/m", "cell": {"a": 6.86, "b": 4.08, "c": 7.987, "beta": 106.15}, "sites": [["Pt", "2e", 0.1106, 0.25, 0.132], ["Pt", "2e", 0.216, 0.25, 0.4958], ["Pt", "2e", 0.3427, 0.25, 0.8612], ["In", "2e", 0.5295, 0.25, 0.3322], ["Ga", "2e", 0.7273, 0.25, 0.9716], ["Ga", "2e", 0.961, 0.25, 0.6818]]}}, "values": {"formation_energy_eV_per_atom": -0.634, "energy_above_hull_meV_per_atom": 58, "cohesive_energy_eV_per_atom": 4.82, "band_gap_eV": 0.0, "states_at_fermi_level_per_eV_per_atom": 0.24, "unenhanced_sommerfeld_coefficient_mJ_per_K2_per_mol_of_atoms": 0.56, "density_g_per_cm3": 13.36, "volume_Å3_per_atom": 17.39, "magnetic_order": "none", "formation_energy_with_spin_orbit_eV_per_atom": -0.597, "band_gap_with_spin_orbit_eV": 0.0, "states_at_fermi_level_with_spin_orbit_per_eV_per_atom": 0.24, "dimensions_of_bonding": 3, "is_polar": false, "nearest_neighbours_Å": {"Pt–Ga": 2.51, "Pt–In": 2.76}, "neighbours": {"Pt1": "5 Ga (2 at 2.54, 1 at 2.56 and 2 at 2.62 Å), 4 Pt (1 at 2.78, 2 at 2.99 and 1 at 3.02 Å) and 1 In at 2.84 Å", "Pt2": "3 Ga at 2.56 Å, 3 In (2 at 2.76 and 1 at 2.78 Å) and 2 Pt at 2.78 and 2.79 Å", "Pt3": "4 Ga (1 at 2.51, 2 at 2.52 and 1 at 2.59 Å), 2 Pt at 2.79 and 3.02 Å and 2 In at 2.82 Å", "In": "6 Pt at 2.76 to 2.84 Å, 2 Ga at 3.26 Å and 2 In at 3.43 Å", "Ga1": "6 Pt at 2.51 to 2.56 Å, 1 Ga at 3.17 Å and 2 In at 3.26 Å", "Ga2": "6 Pt (3 at 2.56, 1 at 2.59 and 2 at 2.62 Å) and 1 Ga at 3.17 Å"}, "lowest_mixture_of_other_formulas": [{"formula": "Pt2InGa", "space_group": "P2_1/m", "share_of_atoms": 0.667, "formation_energy_eV_per_atom": -0.684, "structure_is_by_analogy": true}, {"formula": "PtGa", "space_group": "P6_3/mmc", "share_of_atoms": 0.333, "formation_energy_eV_per_atom": -0.708, "structure_is_from": "Alexandria"}], "energy_above_that_mixture_meV_per_atom": 58}, "notes_on_the_results": {"notes": ["No lower state came from starting with parallel spins."]}, "run_times": {"relaxation_and_ground_state": ["The learned potential PET-MAD, first guess at the structure, which DFT may not use (12 atoms): 17 s on 4 vCPUs (Intel Xeon).", "Our DFT code, r²SCAN single point, 2 runs (12 atoms): 21 s (160 k-points, light settings) and 22 s (48 k-points, spin-polarised) on 4 vCPUs (Intel Xeon).", "Our DFT code, r²SCAN single point, 3 runs (12 atoms): from 9 s to 17 s (both of those: 160 k-points, spin-polarised, light settings) on 16 vCPUs, summing to 38 s.", "Our DFT code, r²SCAN relaxation (12 atoms, 200 k-points, 7 steps): 16 s on 16 vCPUs (AMD EPYC).", "Our DFT code, r²SCAN single point with band energies (12 atoms, 210 k-points, bands at 303 k-points): 16 s on 16 vCPUs (AMD EPYC).", "Our DFT code, r²SCAN single point with density of states (12 atoms, 96 k-points, 768-point k-mesh for the density of states): 35 s on 16 vCPUs (Intel Xeon).", "Our DFT code, r²SCAN+SOC single point with density of states (12 atoms, 96 k-points, 768-point k-mesh for the density of states): 56 s on 16 vCPUs (AMD EPYC).", "Together these used 47 vCPU-minutes."]}}